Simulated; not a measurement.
{"formula": "CuBS2", "space_group": "I-42d", "property": "point defect", "of": {"defect": "Ho on Cu's site"}, "method": {"name": "HSE06 supercell at one k-point, with the atoms held where r²SCAN left them after a search in PBEsol, and corrected for its size, with the 4f electrons of Ho held in the core, as many as Ho³⁺ has", "program": "VASP 6.6.1, with our DFT code for the band gap and the permittivities, and pydefect 0.10.1 for the correction", "known_error": "This sort of defect wasn't checked systematically, but donors' levels deeper than 0.1 eV were 0.3 eV from measured ones on average, and anion vacancies' 0.5 eV; any level at which the 4f shell of Ho gains or loses an electron is missing, and so is any charge that needs one."}, "notes": ["Charges from +2 to 0 were calculated, in a supercell of 64 atoms whose images lie 10.0 Å apart. There, at one mean-value k-point, away from Γ, VASP relaxed eleven defect structures with PBEsol, and then, with r²SCAN, the best at each charge that the defect held. A relaxation stops, often at its first step in the second functional, once it is predicted to gain under 4 meV more in the first or 8 meV in the second, and that gain is counted. One that runs out of steps may have up to 50 meV left. The size correction (after Kumagai and Oba) uses a static permittivity of 9.0 to 9.2 by axis.", "Only the nearest neighbours are listed, so longer bonds may be left out.", "The remaining notes are on the crystal's structure and ground state.", "r²SCAN puts Cu's and Ag's filled d levels too high, so such a compound's gap is typically 0.6 to 1.1 eV too narrow, and can close."], "caution": "Some of these results are doubtful; see the notes after them.", "structure": {"cell": {"a": 4.988, "c": 9.042}, "sites": [["Cu", "4a", 0, 0, 0], ["B", "4b", 0, 0, 0.5], ["S", "8d", 0.303, 0.25, 0.125]], "relaxed_in": "r²SCAN", "starting_structure": "a calculated one from the Materials Project"}, "values": {"host_band_gap_eV": 2.77, "stable_charges": [2, 0], "further_charges_may_be_stable": true, "transition_levels": [{"charges": "+2/0", "above_valence_band_eV": 1.73, "below_conduction_band_eV": 1.04}]}, "ground_state": {"method": "r²SCAN", "program": "our DFT code", "energy_above_hull_meV_per_atom": 0, "magnetic_order": "none"}, "notes_on_the_results": {"notes": ["VASP then ran HSE06 on three of the defect's structures and on the perfect cell, with the atoms held. Those are the states that were stable in r²SCAN or might become so, and the hybrid hasn't tested any other charge. The valence-band top is the perfect cell's highest level, moved by r²SCAN's step from its k-point to the true top, and the gap of 2.8 eV is HSE06's by our DFT code.", "As the Fermi level rises through the gap, the defect's charge goes from +2 to 0. (+2/0) lies 1.73 eV above the valence-band top and 1.04 eV below the conduction-band bottom. It takes more than one electron at once, but there the charge +1 lies 0.00 eV higher, so near that a negative U isn't shown. No negative state was found to be stable in the gap.", "Counting from the valence-band top, the study from r²SCAN's energies, in the same gap, has (+2/0) at 1.83 eV.", "At a charge of +2, it has 4 S at 2.53 Å, where Cu had 4 S at 2.26 Å. At a charge of 0, it has 5 S at 2.43 to 2.92 Å, 1 B at 2.45 Å and 1 Cu at 2.83 Å, where Cu had 4 S at 2.26 Å, and lies 1.2 Å off the site, and one S atom has moved 0.7 Å away from the defect's site.", "The 4f electrons of Ho are held in the core, so any band edge, level or trapping that they would bring is left out. No run was made at a negative charge, since the search stops where PBEsol shows no level of the defect's own for more electrons, so such a state isn't ruled out.", "HSE06 often makes so wide a gap too narrow, by a few tenths of an eV or, in the widest, by over 2 eV, so levels may lie further from one edge or both than is given, and one just inside the true gap may be missed."]}, "run_times": {"this_property": ["Our DFT code, r²SCAN single point (8 atoms, 75 k-points): 4 s on 4 vCPUs (AMD EPYC).", "Our DFT code, HSE06 single point with band energies (8 atoms, 75 k-points, bands at 2 k-points): 20 s on 16 vCPUs (AMD EPYC).", "Our DFT code, r²SCAN single point with band energies (8 atoms, 6×6×6 k-mesh, bands at 4 k-points): 6 s on 4 vCPUs (AMD EPYC).", "Our DFT code, r²SCAN DFPT Γ-point phonons, permittivity and Born charges with their ground state (8 atoms, 128 k-points, 128-point k-mesh for the density and further k-points of its own for the field's response): 12 s on 16 vCPUs (AMD EPYC).", "pydefect, finite-size charge corrections, 9 runs: 2 to 3 s each on 4 vCPUs (AMD EPYC), summing to 20 s.", "Its runs, timed or not, include those on the perfect crystal, and the semilocal search for the defect's structures."]}}